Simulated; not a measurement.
{"material": "amorphous Zr₈₁Ba₁₉ oxide", "family": "optical oxide films and glasses", "design": {"base": "Zr", "second": "Ba", "second_percent": 19, "third": null, "third_percent": 0, "fourth": null, "fourth_percent": 0}, "nominal_atomic_percent": {"Ba": 6.76, "O": 64.41, "Zr": 28.83}, "method": "One cell of this glass, which learned potentials quenched from the melt and DFT then relaxed. One cell's values scatter about the glass's. Springs kept the hot anions from pairing. So fast a quench leaves more disorder than a real glass has, and the composition may really crystallise or unmix. VASP then calculated the cells in r²SCAN+rVV10 at one k-point, without spin. A learned potential proposes how the ions follow a strain or a field, and directions in which it slides are pinned. That can leave one cell's modulus a fifth too high. The moduli are Voigt's averages, an upper bound. Neighbours are counted within 1.32 times the cation's usual distance to its three nearest anions, and their means are over the cations. The mean bond length averages each kind of bond's median. The formation energy is from the elements' crystals and molecules, with no correction. The electrons' responses are plain r²SCAN's. The spectrum is of independent electrons on a finer mesh, with the empty bands raised by HSE06's shift. Tauc's line is fitted where α is 30,000 to 200,000 per cm, and no gap is given where it ends well below the cells' lowest transitions. The index is at 633 nm, from ε∞ in a finite field, with that spectrum's dispersion.", "check_against_measurements": {"summary": "Against measurements on dense films and bulk glasses of oxides and oxynitrides, this method's mean error, and its root-mean-square error in a change, were: density 1% low and 5% (45 cases); Young's modulus 18% low and 21% (29 cases); index 1% high and 3% (34 cases); dielectric constant κ 3% low and 37% (76 cases); Tauc gap 13% low and 23% (31 cases, and 1 with no value). Over amorphous materials of all sorts, they were 1% high and 2% for 50 bond lengths, and 1% high and 13% for 53 coordination numbers. No formation energy or thermal conductivity was compared.", "properties": {"density": {"bar": "met", "least_change_taken_as_resolved": "12%"}, "Young's modulus": {"bar": "missed, with an error in a change of 21% (23% among films), against a bar of 11% and 64% for predicting no change", "least_change_taken_as_resolved": "26%"}, "refractive index": {"bar": "missed, with an error in a change of 4.1% among films, against a bar of 3.5% and 19% for predicting no change", "least_change_taken_as_resolved": "7%"}, "dielectric constant κ": {"bar": "missed, with an error in a change of 37% (45% among films), against a bar of 15% and 90% for predicting no change", "least_change_taken_as_resolved": "57%"}, "Tauc gap": {"bar": "missed, with an error in a change of 23%, against a bar of 9% and 39% for predicting no change", "least_change_taken_as_resolved": "26%"}, "mean bond length": {"bar": "missed, with an error in a change of 2.7% among films, against a bar of 2% and 22% for predicting no change", "least_change_taken_as_resolved": "4%"}, "mean coordination number": {"bar": "missed, with an error in a change of 13% (15% among films), against a bar of 10% and 69% for predicting no change", "least_change_taken_as_resolved": "17%"}}}, "known_limit": "In the comparison with measurements, five of nine films with much La or Zr had a calculated κ of 1.6 to 1.8 times the measured one, though two of LaLuO₃ had a third too little. So a rise in κ that comes from adding either may not be real.", "atoms_in_the_cell": {"Ba": 7, "O": 65, "Zr": 29}, "density_g_per_cm3": 5.259, "youngs_modulus_gpa": 108.246, "mean_coordination": 6.528, "mean_bond_length_angstrom": 2.288, "formation_energy_ev_per_atom": -3.588, "static_dielectric_constant": 19.97, "refractive_index": 2.069, "tauc_gap_ev": 5.191, "bulk_modulus_gpa": 89.821, "shear_modulus_gpa": 41.66, "electronic_dielectric_constant": 4.142, "hse06_gap_between_levels_at_gamma_ev": 5.238, "failures": [], "structure_from_the_learned_potential": {"cubic_cell_side_angstrom": 11.415, "positions_angstrom": {"Ba": [[5.066, 0.91, 1.848], [9.889, 4.081, 5.613], [10.045, 10.764, 10.001], [10.653, 7.855, 4.361], [1.906, 2.152, 11.14], [10.202, 6.664, 0.671], [4.597, 0.607, 6.968]], "O": [[1.629, 9.755, 8.94], [7.2, 5.608, 4.918], [11.172, 11.292, 7.423], [1.743, 11.004, 0.018], [5.968, 8.117, 10.05], [10.558, 8.996, 6.747], [4.052, 3.821, 0.152], [4.405, 3.266, 5.527], [2.998, 6.65, 9.078], [7.709, 7.14, 0.158], [10.963, 5.686, 3.169], [9.663, 3.841, 0.097], [9.013, 3.191, 8.36], [0.557, 2.588, 4.158], [6.773, 0.045, 5.563], [9.275, 5.804, 9.538], [4.388, 1.152, 10.793], [6.885, 10.903, 2.979], [5.839, 6.884, 7.756], [2.675, 4.066, 8.979], [0.889, 7.414, 7.777], [6.86, 2.532, 0.407], [4.81, 10.003, 0.517], [2.048, 11.373, 6.214], [11.186, 5.039, 7.799], [10.44, 8.934, 2.066], [2.761, 6.004, 6.015], [3.131, 7.166, 3.073], [3.692, 6.504, 0.476], [0.075, 2.312, 9.278], [4.375, 9.949, 4.629], [7.298, 2.812, 5.822], [2.388, 4.345, 3.571], [10.748, 8.273, 9.813], [8.063, 10.1, 0.38], [2.583, 0.88, 8.823], [8.226, 7.717, 8.269], [7.882, 5.201, 2.137], [3.375, 8.605, 6.956], [0.671, 11.141, 3.349], [6.711, 2.603, 3.283], [1.34, 8.226, 0.624], [6.153, 2.073, 8.601], [2.68, 9.866, 2.383], [7.815, 9.086, 5.908], [8.755, 1.096, 2.361], [1.709, 8.878, 5.027], [3.304, 8.705, 10.47], [10.57, 11.305, 1.209], [5.675, 7.667, 4.878], [1.739, 4.753, 1.105], [5.497, 7.845, 1.9], [9.322, 10.805, 4.26], [0.792, 5.78, 10.172], [3.219, 1.226, 3.926], [9.727, 3.189, 3.137], [5.245, 5.117, 3.116], [6.275, 4.786, 9.871], [9.311, 6.51, 6.295], [7.83, 8.405, 3.134], [4.676, 10.179, 8.722], [0.272, 2.376, 1.527], [9.272, 1.322, 5.876], [8.411, 11.386, 8.044], [1.569, 3.073, 6.662]], "Zr": [[1.067, 1.412, 7.752], [9.333, 10.66, 6.398], [7.35, 7.197, 6.422], [2.514, 2.852, 4.881], [6.792, 6.62, 3.021], [2.759, 5.185, 10.639], [3.484, 7.679, 5.17], [3.447, 10.834, 10.165], [8.899, 10.301, 2.206], [6.56, 8.809, 0.39], [6.037, 3.914, 4.664], [4.439, 8.158, 8.644], [8.359, 3.338, 1.586], [7.248, 6.492, 9.7], [7.841, 1.858, 7.581], [1.35, 7.952, 9.927], [10.801, 1.302, 2.857], [1.813, 5.405, 7.704], [2.494, 10.764, 4.26], [10.345, 4.035, 9.564], [3.535, 8.463, 1.178], [5.583, 2.955, 10.406], [0.759, 10.034, 1.517], [0.49, 4.1, 2.651], [3.487, 5.423, 2.199], [7.863, 1.18, 4.311], [10.2, 7.062, 8.093], [6.407, 9.655, 4.477], [1.16, 9.532, 7.03]]}}, "structure_relaxed_by_dft": {"cubic_cell_side_angstrom": 11.363, "positions_angstrom": {"Ba": [[4.924, 0.98, 1.872], [9.815, 4.089, 5.53], [10.057, 10.803, 9.956], [10.482, 7.834, 4.358], [1.78, 2.19, 11.024], [10.261, 6.576, 0.695], [4.564, 0.613, 6.917]], "O": [[1.595, 9.727, 8.895], [7.286, 5.638, 4.743], [11.077, 11.197, 7.307], [1.639, 10.95, 11.333], [6.002, 8.182, 10.015], [10.439, 8.892, 6.79], [3.99, 3.842, 0.351], [4.455, 3.457, 5.42], [2.986, 6.632, 9.048], [7.476, 7.106, 0.445], [10.968, 5.678, 3.255], [9.774, 3.601, 0.049], [8.878, 3.28, 8.25], [0.558, 2.621, 4.331], [6.662, 11.305, 5.487], [9.196, 5.776, 9.628], [4.265, 1.232, 10.752], [6.826, 10.817, 2.883], [5.825, 6.786, 7.826], [2.815, 4.032, 9.021], [0.873, 7.362, 7.762], [6.827, 2.463, 0.311], [4.729, 10.077, 0.478], [2.041, 11.267, 6.241], [11.114, 4.991, 7.752], [10.393, 8.877, 2.004], [2.68, 5.926, 5.99], [3.166, 7.113, 3.033], [3.773, 6.505, 0.467], [11.334, 2.218, 9.132], [4.325, 9.828, 4.559], [7.194, 2.763, 5.735], [2.444, 4.28, 3.489], [10.693, 8.238, 9.832], [8.088, 10.108, 0.319], [2.524, 0.888, 8.776], [8.16, 7.663, 8.275], [8.056, 5.053, 1.973], [3.326, 8.529, 6.942], [0.639, 11.011, 3.434], [6.722, 2.606, 3.179], [1.358, 8.169, 0.644], [6.076, 2.115, 8.551], [2.674, 9.896, 2.355], [7.764, 8.983, 5.853], [8.739, 1.116, 2.406], [1.665, 8.81, 5.004], [3.302, 8.681, 10.421], [10.528, 11.297, 1.271], [5.575, 7.597, 5.036], [1.64, 4.833, 1.08], [5.483, 8.052, 1.973], [9.255, 10.705, 4.243], [0.799, 5.714, 10.049], [3.252, 1.224, 4.078], [9.864, 3.207, 2.99], [5.381, 5.164, 2.891], [6.127, 4.844, 9.936], [9.244, 6.443, 6.322], [7.859, 8.332, 3.119], [4.626, 10.169, 8.669], [0.62, 2.194, 1.759], [9.179, 1.301, 5.809], [8.329, 11.36, 8.006], [1.691, 3.11, 6.749]], "Zr": [[1.047, 1.361, 7.635], [9.237, 10.576, 6.378], [7.275, 7.11, 6.389], [2.567, 2.92, 4.927], [6.932, 6.586, 2.568], [2.754, 5.199, 10.622], [3.455, 7.601, 5.126], [3.382, 10.811, 10.113], [8.878, 10.272, 2.182], [6.471, 8.981, 0.387], [6.103, 4.005, 4.516], [4.426, 8.126, 8.609], [8.385, 3.164, 1.493], [7.179, 6.488, 9.742], [7.76, 1.882, 7.52], [1.346, 7.94, 9.88], [10.809, 1.283, 2.99], [1.814, 5.317, 7.706], [2.479, 10.696, 4.283], [10.275, 3.993, 9.457], [3.511, 8.434, 1.205], [5.469, 2.958, 10.355], [0.746, 9.995, 1.531], [0.519, 4.076, 2.673], [3.535, 5.329, 2.127], [7.736, 1.122, 4.281], [10.122, 7.029, 8.092], [6.345, 9.496, 4.38], [1.125, 9.414, 6.987]]}}, "run_times": ["melt and quench on the learned potential PET-MAD-S 1.6 (with VASP's single points, to correct its pressure), 6 runs (99 to 101 atoms): 7,111 to 7,963 s each on 4 vCPUs (AMD EPYC).", "r²SCAN+rVV10 relaxation in VASP, 6 runs (99 to 101 atoms): 532 to 813 s each on 16 vCPUs (AMD EPYC, Intel Xeon).", "r²SCAN response to a field in VASP, 4 runs (99 to 101 atoms): 1,458 to 3,001 s each on 16 vCPUs (AMD EPYC, Intel Xeon).", "r²SCAN+rVV10 force constants in VASP, 4 runs (99 to 101 atoms): 528 to 794 s each on 16 vCPUs (AMD EPYC, Intel Xeon).", "r²SCAN+rVV10 elastic constants in VASP, 5 runs (99 to 101 atoms): 745 to 1,268 s each on 16 vCPUs (AMD EPYC, Intel Xeon).", "HSE06 levels in VASP, 4 runs (99 to 101 atoms): 274 to 446 s each on 16 vCPUs (AMD EPYC).", "r²SCAN optical spectrum in VASP, 4 runs (99 to 101 atoms): 796 to 1,240 s each on 16 vCPUs (AMD EPYC, Intel Xeon).", "r²SCAN+rVV10 elastic constants in VASP, with no result: 1,467 s on 16 vCPUs (AMD EPYC)."]}